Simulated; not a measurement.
{"formula": "FeTi4S8", "space_group": "C2/m", "property": "core-level binding energy in X-ray photoemission", "of": {"line": "Fe 2p3/2"}, "method": {"name": "HSE06 without the valence electrons' spin–orbit coupling, with a core electron lifted to the Fermi level on one atom in a supercell of 52 atoms, and the valence electrons relaxed (ΔSCF)", "program": "dft", "known_error": "In our tests without moments, this calculation in HSE06 put 15 measured lines of elements past Ti too low by 0.4 to 2.8 eV, so only differences between one element's crystals should be set against measurements."}, "notes": ["The spins were started in the crystal's ferromagnetic order. The calculated moment on Fe, if it is real, would split the line into a multiplet. The hole's spin is lined up with it in the cheaper way, and only that one energy is given. Whether the hole leaves its atom in the same spin state isn't checked.", "The energies are the calculation's own, with no measured line to set their scale. In the supercell, the DFT code's search for a lower state of the electrons was off. Satellites, vibrations and surfaces are left out.", "The remaining notes are on the crystal's structure and ground state.", "Without a U, r²SCAN can turn an insulating sulfide or selenide with moments into a metal, as r²SCAN did GaV₄S₈ in our tests, though most such metals had no gap in HSE06 either.", "r²SCAN can give a metal moments that are too large, or that the real one lacks, and can choose the wrong order."], "values": {"binding_energy_from_the_fermi_level_eV": 705.14, "counted_from": "the Fermi level"}, "structure": {"cell": {"a": 11.51, "b": 6.867, "c": 8.221, "beta": 133.82}, "sites": [["Fe", "2a", 0, 0, 0], ["Ti", "4h", 0, 0.2598, 0.5], ["Ti", "4i", 0.2551, 0, 0.0065], ["S", "4i", 0.0356, 0, 0.331], ["S", "4i", 0.459, 0, 0.6675], ["S", "8j", 0.2091, 0.2481, 0.1684]], "relaxed_in": "r²SCAN", "starting_structure": "a calculated one from the Materials Project"}, "ground_state": {"method": "r²SCAN", "program": "dft", "energy_above_hull_meV_per_atom": 0, "magnetic_order": "ferromagnetic"}, "notes_on_the_results": {"notes": ["The same calculation in plain r²SCAN gives 709.20 eV. Part of that difference is the core's own, and alike in all of the element's crystals."]}, "run_times": {"this_property": ["HSE06 single point (13 atoms, 108 k-points, spin-polarised): 88 s on 16 vCPUs (AMD EPYC).", "HSE06 ΔSCF core-level binding energy from a ground state and a core-hole run (52 atoms, 3×3×3 k-mesh, spin-polarised): 60 min on 32 vCPUs (Intel Xeon).", "r²SCAN single point (13 atoms, 108 k-points, spin-polarised): 14 s on 16 vCPUs (AMD EPYC).", "r²SCAN ΔSCF core-level binding energy from a ground state and a core-hole run (52 atoms, 3×3×3 k-mesh, spin-polarised): 3.7 min on 16 vCPUs (AMD EPYC).", "Together these used 34 vCPU-hours."]}}